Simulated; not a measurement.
{"formula": "SrHI3O9", "space_group": "P2_1/c", "property": "cell", "units": {"volume": "Å³ per atom", "a": "Å", "b": "Å", "c": "Å", "β": "degrees"}, "notes": ["A calculated cell leaves out zero-point and thermal expansion, unless its method names them.", "The starting structure is a calculated one from the Open Quantum Materials Database, with 56 atoms in the primitive cell.", "A method without structure_from relaxed the crystal itself. Its time sums all of its runs on this crystal, with any search of magnetic orders. A method with structure_from starts from that ground state, whose runs its time leaves out, and so does one with relaxed_again_from, which then relaxes the crystal by its own method. Runs on elements and free atoms, which many crystals share, are mostly left out too. Machines differ, so like runs' times can differ severalfold. K-points are counted before symmetry."], "calculated": {"the local density approximation": [{"method": "LDA", "program": "our DFT code", "values": {"volume": 13.5, "a": 6.821, "b": 15.524, "c": 7.149, "β": 93.26}, "vCPU_hours": 1.1, "longest_run": "Our DFT code, LDA single point with band energies (56 atoms, 16 k-points, bands at 30 k-points): 68 s on 16 vCPUs (AMD EPYC)"}], "GGAs": [{"method": "AM05", "program": "VASP 6.6.1", "values": {"volume": 15.23, "a": 7.073, "b": 16.315, "c": 7.4, "β": 92.7}}, {"method": "BLYP", "program": "our DFT code", "caution": "Some of these results are doubtful; see the notes after them.", "values": {"volume": 17.27, "a": 7.412, "b": 16.935, "c": 7.709, "β": 91.54}, "vCPU_hours": 1.1, "longest_run": "Our DFT code, BLYP single point with band energies (56 atoms, 12 k-points, bands at 24 k-points): 67 s on 16 vCPUs (AMD EPYC)", "notes_on_the_results": {"notes": ["Its relaxation moved far from the starting structure, so its bonding may differ from the real crystal's."]}}, {"method": "PBE", "program": "VASP 6.6.1", "values": {"volume": 16.13, "a": 7.231, "b": 16.593, "c": 7.533, "β": 92.26}}, {"method": "PBE", "program": "our DFT code", "values": {"volume": 16.09, "a": 7.222, "b": 16.572, "c": 7.536, "β": 92.29}, "vCPU_hours": 1.2, "longest_run": "Our DFT code, PBE single point with band energies (56 atoms, 12 k-points, bands at 43 k-points): 62 s on 16 vCPUs (Intel Xeon)"}, {"method": "PBEsol", "program": "our DFT code", "values": {"volume": 14.53, "a": 6.975, "b": 15.981, "c": 7.309, "β": 93.07}, "vCPU_hours": 0.6, "longest_run": "Our DFT code, PBEsol single point (56 atoms, 48 k-points): 32 s on 16 vCPUs (AMD EPYC)"}, {"method": "PBEsol", "program": "VASP 6.6.1", "values": {"volume": 14.53, "a": 6.975, "b": 15.984, "c": 7.308, "β": 93.1}}, {"method": "revPBE", "program": "our DFT code", "caution": "Some of these results are doubtful; see the notes after them.", "values": {"volume": 17.64, "a": 7.453, "b": 17.117, "c": 7.749, "β": 91.82}, "vCPU_hours": 1.1, "longest_run": "Our DFT code, revPBE single point with band energies (56 atoms, 12 k-points, bands at 43 k-points): 93 s on 16 vCPUs (Intel Xeon)", "notes_on_the_results": {"notes": ["Its relaxation moved far from the starting structure, so its bonding may differ from the real crystal's."]}}, {"method": "RPBE", "program": "our DFT code", "caution": "Some of these results are doubtful; see the notes after them.", "values": {"volume": 18.11, "a": 7.53, "b": 17.236, "c": 7.816, "β": 91.87}, "vCPU_hours": 0.67, "longest_run": "Our DFT code, RPBE single point (56 atoms, 48 k-points): 38 s on 16 vCPUs (Intel Xeon)", "notes_on_the_results": {"notes": ["Its relaxation moved far from the starting structure, so its bonding may differ from the real crystal's."]}}], "GGAs with dispersion forces": [{"method": "BEEF-vdW", "program": "VASP 6.6.1", "values": {"volume": 16.57, "a": 7.336, "b": 16.672, "c": 7.594, "β": 92.48}}, {"method": "optB86b-vdW", "program": "VASP 6.6.1", "values": {"volume": 14.61, "a": 7.041, "b": 15.92, "c": 7.312, "β": 93.48}}, {"method": "optB88-vdW", "program": "VASP 6.6.1", "values": {"volume": 14.82, "a": 7.078, "b": 15.975, "c": 7.35, "β": 93.29}}, {"method": "PBE+D3", "program": "our DFT code", "values": {"volume": 14.98, "a": 7.101, "b": 16.048, "c": 7.374, "β": 93.25}, "vCPU_hours": 0.81, "longest_run": "Our DFT code, PBE+D3 single point (56 atoms, 48 k-points): 42 s on 16 vCPUs (Intel Xeon)"}, {"method": "rev-vdW-DF2", "program": "VASP 6.6.1", "values": {"volume": 14.7, "a": 7.05, "b": 15.953, "c": 7.329, "β": 93.35}}, {"method": "revPBE+D3", "program": "our DFT code", "values": {"volume": 15.08, "a": 7.15, "b": 16.025, "c": 7.385, "β": 93.6}, "vCPU_hours": 0.82, "longest_run": "Our DFT code, revPBE+D3 single point with band energies (56 atoms, 12 k-points, bands at 47 k-points): 61 s on 16 vCPUs (Intel Xeon)"}, {"method": "rVV10", "program": "VASP 6.6.1", "values": {"volume": 15.06, "a": 7.116, "b": 16.042, "c": 7.4, "β": 92.99}}, {"method": "vdW-DF-cx", "program": "VASP 6.6.1", "values": {"volume": 14.44, "a": 7.007, "b": 15.892, "c": 7.278, "β": 93.5}}, {"method": "vdW-DF2", "program": "VASP 6.6.1", "values": {"volume": 16.3, "a": 7.313, "b": 16.491, "c": 7.573, "β": 92.3}}, {"method": "vdW-DF3-opt2", "program": "VASP 6.6.1", "values": {"volume": 14.49, "a": 7.018, "b": 15.871, "c": 7.298, "β": 93.44}}], "meta-GGAs": [{"method": "LAK", "program": "VASP 6.6.1", "values": {"volume": 15.37, "a": 7.153, "b": 16.143, "c": 7.463, "β": 92.76}}, {"method": "MS2", "program": "VASP 6.6.1", "values": {"volume": 15.02, "a": 7.06, "b": 16.183, "c": 7.372, "β": 93.29}}, {"method": "revTPSS", "program": "VASP 6.6.1", "values": {"volume": 15.12, "a": 7.073, "b": 16.221, "c": 7.39, "β": 93.25}}, {"method": "r²SCAN", "program": "our DFT code", "values": {"volume": 15.02, "a": 7.085, "b": 16.1, "c": 7.385, "β": 93.13}, "vCPU_hours": 0.94, "longest_run": "Our DFT code, r²SCAN relaxation (56 atoms, 12 k-points, 10 steps): 1.9 min on 16 vCPUs (Intel Xeon)"}, {"method": "r²SCAN", "program": "VASP 6.6.1", "values": {"volume": 14.98, "a": 7.077, "b": 16.09, "c": 7.376, "β": 93.1}}, {"method": "r²SCAN+D3", "program": "our DFT code", "values": {"volume": 14.63, "a": 7.045, "b": 15.909, "c": 7.321, "β": 93.51}, "vCPU_hours": 1.0, "longest_run": "Our DFT code, r²SCAN+D3 single point with band energies (56 atoms, 16 k-points, bands at 47 k-points): 63 s on 16 vCPUs (AMD EPYC)"}, {"method": "r²SCAN+D4", "program": "our DFT code", "values": {"volume": 14.66, "a": 7.042, "b": 15.939, "c": 7.327, "β": 93.42}, "vCPU_hours": 1.0, "longest_run": "Our DFT code, r²SCAN+D4 single point with band energies (56 atoms, 16 k-points, bands at 47 k-points): 1.7 min on 16 vCPUs (Intel Xeon)"}, {"method": "r²SCAN+rVV10", "program": "our DFT code", "values": {"volume": 14.44, "a": 7.016, "b": 15.834, "c": 7.293, "β": 93.64}, "vCPU_hours": 0.83, "longest_run": "Our DFT code, r²SCAN+rVV10 single point (56 atoms, 48 k-points): 60 s on 16 vCPUs (Intel Xeon)"}, {"method": "SCAN", "program": "VASP 6.6.1", "values": {"volume": 14.71, "a": 7.031, "b": 15.993, "c": 7.338, "β": 93.12}}], "hybrid functionals": [{"method": "B3LYP", "program": "our DFT code", "values": {"volume": 16.38, "a": 7.266, "b": 16.639, "c": 7.588, "β": 91.65}, "vCPU_hours": 3.2, "longest_run": "Our DFT code, B3LYP relaxation (56 atoms, 6 k-points, 10 steps): 1.9 min on 32 vCPUs (AMD EPYC)"}, {"method": "HSE06", "program": "our DFT code", "values": {"volume": 15.47, "a": 7.119, "b": 16.345, "c": 7.451, "β": 92.61}, "vCPU_hours": 6.2, "longest_run": "Our DFT code, HSE06 relaxation (56 atoms, 6 k-points, 11 steps): 4.9 min on 32 vCPUs (Intel Xeon)"}, {"method": "HSE06", "program": "VASP 6.6.1", "values": {"volume": 15.42, "a": 7.115, "b": 16.361, "c": 7.429, "β": 92.68}}, {"method": "HSE06+D3", "program": "our DFT code", "values": {"volume": 14.39, "a": 7, "b": 15.816, "c": 7.294, "β": 93.51}, "vCPU_hours": 2.5, "longest_run": "Our DFT code, HSE06+D3 relaxation (56 atoms, 6 k-points, 9 steps): 1.8 min on 32 vCPUs (AMD EPYC)"}, {"method": "HSEsol", "program": "our DFT code", "values": {"volume": 14.4, "a": 6.948, "b": 15.925, "c": 7.299, "β": 93.08}, "vCPU_hours": 16, "longest_run": "Our DFT code, HSEsol relaxation (56 atoms, 6 k-points, 11 steps): 22 min on 32 vCPUs (AMD EPYC)"}, {"method": "PBE0", "program": "our DFT code", "values": {"volume": 15.43, "a": 7.114, "b": 16.33, "c": 7.444, "β": 92.59}, "vCPU_hours": 3.1, "longest_run": "Our DFT code, PBE0 relaxation (56 atoms, 6 k-points, 8 steps): 2.2 min on 32 vCPUs (AMD EPYC)"}, {"method": "r²SCAN0", "program": "our DFT code", "values": {"volume": 14.8, "a": 7.032, "b": 16.032, "c": 7.361, "β": 93.08}, "vCPU_hours": 3.7, "longest_run": "Our DFT code, r²SCAN0 relaxation (56 atoms, 6 k-points, 10 steps): 2.9 min on 32 vCPUs (AMD EPYC)"}, {"method": "r²SCANh", "program": "our DFT code", "values": {"volume": 14.94, "a": 7.067, "b": 16.074, "c": 7.376, "β": 93.12}, "vCPU_hours": 2.7, "longest_run": "Our DFT code, r²SCAN relaxation (56 atoms, 12 k-points, 10 steps): 1.9 min on 16 vCPUs (Intel Xeon)"}]}, "without_a_value": [{"methods": ["r²SCAN in ABINIT"]}, {"methods": ["r²SCAN-L in VASP"], "why": "Our set-up doesn't run it."}, {"methods": ["OFR2 in VASP"], "why": "Our set-up doesn't run it."}]}